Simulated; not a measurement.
{"formula": "YAg2GaS4", "space_group": "P1", "property": "point defect", "of": {"defect": "Nd on Y's site", "site": ["Y", "1a", 0.8565, 0.0787, 0.4417]}, "method": {"name": "HSE06 supercell at one k-point, with the atoms held where r²SCAN left them after a search in PBEsol, and corrected for its size, with the 4f electrons of Nd held in the core, as many as Nd³⁺ has", "program": "VASP 6.6.1, with our DFT code for the band gap and the permittivities, and pydefect 0.10.1 for the correction", "known_error": "This sort of defect wasn't checked systematically, but donors' levels deeper than 0.1 eV were 0.3 eV from measured ones on average, and anion vacancies' 0.5 eV; any level at which the 4f shell of Nd gains or loses an electron is missing, and so is any charge that needs one; it binds localised holes less deeply than our study in r²SCAN, by up to 2 eV in the widest gaps."}, "notes": ["An electron that might trap itself beside it wasn't sought. Only the nearest neighbours are listed, so longer bonds may be left out.", "The remaining notes are on the crystal's structure and ground state.", "r²SCAN puts Cu's and Ag's filled d levels too high, so such a compound's gap is typically 0.6 to 1.1 eV too narrow, and can close."], "caution": "Some of these results are doubtful; see the notes after them.", "structure": {"cell": {"a": 7.535, "b": 7.786, "c": 7.801, "alpha": 103.25, "beta": 109.99, "gamma": 112.96}, "sites": [["Ag", "1a", 0, 0, 0], ["Ag", "1a", 0.2212, 0.9388, 0.4368], ["Ag", "1a", 0.4782, 0.1818, 0.1636], ["Ag", "1a", 0.7244, 0.4127, 0.9578], ["Y", "1a", 0.3793, 0.5927, 0.9736], ["Y", "1a", 0.8565, 0.0787, 0.4417], ["Ga", "1a", 0.4332, 0.5495, 0.5205], ["Ga", "1a", 0.9695, 0.5799, 0.5732], ["S", "1a", 0.2873, 0.372, 0.1832], ["S", "1a", 0.3479, 0.3088, 0.6533], ["S", "1a", 0.3521, 0.7784, 0.6914], ["S", "1a", 0.4241, 0.8868, 0.2559], ["S", "1a", 0.812, 0.7776, 0.6268], ["S", "1a", 0.8255, 0.7899, 0.1558], ["S", "1a", 0.8793, 0.3556, 0.2738], ["S", "1a", 0.929, 0.3911, 0.7578]], "relaxed_in": "r²SCAN", "starting_structure": "a calculated one from the Alexandria database"}, "values": {"host_band_gap_eV": 1.76, "stable_charges": [0], "transition_levels": []}, "ground_state": {"method": "r²SCAN", "program": "our DFT code", "energy_above_hull_meV_per_atom": 92, "magnetic_order": "none"}, "notes_on_the_results": {"notes": ["Charges from +2 to −2 were calculated, in a supercell of 64 atoms whose images lie 12.2 Å apart. There, at one mean-value k-point, away from Γ, VASP relaxed 18 defect structures with PBEsol, and then, with r²SCAN, the best at each charge that the defect held. A relaxation stops, often at its first step in the second functional, once it is predicted to gain under 4 meV more in the first or 8 meV in the second, and that gain is counted. One that runs out of steps may have up to 50 meV left. The size correction (after Kumagai and Oba) uses a static permittivity of 10.6 to 13.5 by axis. Of two sites it is on the one that is lowest at a charge of 0, by 0.11 eV in PBEsol. Its other charges were started only there, and on another site its levels may differ.", "VASP then ran HSE06 on two of the defect's structures and on the perfect cell, with the atoms held. Those are the states that were stable in r²SCAN or might become so, and the hybrid hasn't tested any other charge. The valence-band top is the perfect cell's highest level, moved by r²SCAN's step from its k-point to the true top, and the gap of 1.8 eV is HSE06's by our DFT code.", "The defect is neutral at every Fermi level, with no level found in the gap. No positive state was found to be stable in the gap (though the crossing (+1/0) lies only 0.09 eV inside the valence band). No negative state was found to be stable in the gap.", "Counting from the valence-band top, the study from r²SCAN's energies, in the same gap, has (+1/0) at 0.12 eV. That study's energy at a charge of +1 isn't plain r²SCAN's, whose self-interaction tends to spread a carrier. The trapped hole's energy is taken from its orbital, as calculated in the same structure without that carrier.", "At a charge of 0, it has 6 S at 2.73 to 3.05 Å, where Y had 6 S at 2.63 to 2.99 Å.", "At a charge of 0 at least one starting structure didn't settle, or rearranged the whole cell, and is left out. The 4f electrons of Nd are held in the core, so any band edge, level or trapping that they would bring is left out."]}, "run_times": {"this_property": ["Our DFT code, r²SCAN single point (16 atoms, 3×3×3 k-mesh): 25 s on 4 vCPUs (Intel Xeon).", "Our DFT code, HSE06 single point (16 atoms, 48 k-points): 3.5 min on 32 vCPUs (Intel Xeon).", "Our DFT code, r²SCAN single point with band energies (16 atoms, 4×4×4 k-mesh, bands at 4 k-points): 21 s on 16 vCPUs (Intel Xeon).", "Our DFT code, r²SCAN DFPT Γ-point phonons, permittivity and Born charges with their ground state (16 atoms, 4×4×4 k-mesh, further k-points of its own for the field's response): 5.7 min on 16 vCPUs (Intel Xeon).", "pydefect, finite-size charge corrections, 18 runs: 2 to 3 s each on 4 vCPUs, summing to 48 s.", "Its runs, timed or not, include those on the perfect crystal, and the semilocal search for the defect's structures."]}}